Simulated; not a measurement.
{"formula": "FeSn2(BO3)2", "space_group": "C2/m", "property": "phonon spectrum", "method": {"name": "harmonic phonons by finite displacements in r²SCAN+U+rVV10", "program": "The DFT code for the forces and phonopy 4.13 for the interpolation, with our own scripts for the force constants and sums", "known_error": "In our tests of r²SCAN on magnetic insulators, mostly with a U, the highest optical frequency at Γ, without any longitudinal shift, was typically 1% from the measured one and at worst 35% (17 crystals), and the entropy, which lacks the spins' part, up to 22% too low (4)."}, "notes": ["The force constants are from frozen waves at 12 distinct wavevectors, on a superlattice that is at least 11 Å across.", "Its magnetic state has less symmetry than its space group, as has any distortion that comes with it, which can split modes, and where it makes two kinds of one named point, the softer is listed.", "The LO–TO splitting is from Born charges and ε∞ found by perturbation theory with PBEsol+U, on the crystal as relaxed in PBEsol+U, with a U of 3.5 eV on Fe, so the longitudinal modes and the highest frequency are less sure than the rest.", "The optical frequencies at Γ are without the shift of the longitudinal modes.", "The sums over the modes are given whether or not the crystal survives to each temperature, and leave out anharmonicity, thermal expansion and the spins' part.", "An instability between the calculated wavevectors could be missed, as could a weak one to a uniform strain.", "The Debye temperature is that of a Debye spectrum with the same mean frequency, and can lie far from the usual one, which rests on the sound waves.", "Wavevectors q are in the reciprocal axes of the conventional cell.", "The values leave out spin–orbit coupling.", "The remaining notes are on the crystal's structure and ground state.", "In our tests on oxides, the gap in r²SCAN with a U missed measured ones by 0.5 eV on average, and was about as often too wide as too narrow.", "r²SCAN+U+rVV10 can choose the wrong magnetic order, or give one to a crystal that really has none."], "caution": "Some of these results are doubtful; see the notes after them.", "structure": {"cell": {"a": 8.021, "b": 5.64, "c": 6.283, "beta": 96.93}, "sites": [["Fe", "2a", 0, 0, 0], ["Sn", "4i", 0.2901, 0, 0.6714], ["B", "4i", 0.3982, 0, 0.1517], ["O", "4i", 0.2568, 0, 0.0064], ["O", "8j", -0.0192, 0.2938, 0.2241]], "relaxed_in": "r²SCAN+U+rVV10 (U = 2.5 eV on Fe)", "starting_structure": "a calculated one from the Open Quantum Materials Database"}, "values": {"has_imaginary_modes": false, "highest_frequency_cm-1": 1387, "optical_frequencies_at_gamma_cm-1": [79, 81, 118, 153, 160, 164, 187, 207, 220, 247, 250, 284, 285, 305, 312, 320, 387, 389, 521, 550, 645, 675, 701, 748, 913, 921, 1158, 1194, 1261, 1295], "highest_longitudinal_frequency_at_gamma_cm-1": 1386, "frequencies_at_zone_boundary_cm-1": {"q = (0, 0, 1/2)": [35, 36, 52, 62, 78, 122, 152, 167, 168, 192, 207, 218, 257, 265, 277, 282, 298, 322, 355, 391, 399, 523, 548, 649, 674, 717, 751, 915, 922, 1164, 1186, 1261, 1358], "q = (1/2, 1/2, 1/2)": [47, 70, 72, 85, 95, 121, 139, 186, 191, 222, 226, 228, 233, 267, 276, 291, 302, 315, 348, 390, 396, 542, 544, 662, 663, 700, 757, 914, 921, 1173, 1187, 1275, 1329], "q = (1/2, 1/2, 0)": [58, 65, 69, 69, 99, 119, 139, 183, 186, 207, 224, 224, 232, 269, 284, 289, 305, 314, 366, 389, 399, 540, 546, 662, 663, 698, 753, 912, 920, 1168, 1193, 1275, 1325], "q = (1, 0, 1/2)": [63, 67, 81, 90, 92, 152, 154, 158, 164, 192, 206, 247, 251, 273, 287, 288, 291, 328, 352, 383, 396, 520, 564, 666, 680, 697, 759, 918, 919, 1156, 1173, 1306, 1312], "q = (1, 0, 0)": [65, 73, 75, 81, 95, 153, 154, 155, 160, 170, 202, 251, 257, 267, 289, 292, 293, 333, 379, 380, 408, 517, 566, 667, 679, 703, 752, 916, 916, 1148, 1182, 1306, 1316]}, "dispersion_cm-1": {"(ζ, 0, 0)": {"ζ = 0": [0, 0, 0, 79, 81, 118, 153, 160, 170, 207, 208, 220, 250, 253, 284, 285, 305, 321, 378, 389, 419, 521, 550, 645, 681, 711, 748, 913, 921, 1158, 1194, 1261, 1353], "ζ = 1/2": [41, 49, 76, 80, 84, 130, 136, 169, 172, 185, 205, 239, 252, 276, 276, 292, 301, 321, 374, 391, 415, 520, 557, 656, 680, 706, 751, 913, 920, 1153, 1188, 1276, 1343], "ζ = 1": [65, 73, 75, 81, 95, 153, 154, 155, 160, 170, 202, 251, 257, 267, 289, 292, 293, 333, 379, 380, 408, 517, 566, 667, 679, 703, 752, 916, 916, 1148, 1182, 1306, 1316]}, "(0, ζ, 0)": {"ζ = 0": [0, 0, 0, 79, 81, 130, 153, 160, 164, 187, 220, 233, 247, 268, 284, 285, 305, 312, 367, 387, 389, 535, 550, 645, 675, 701, 748, 913, 921, 1158, 1236, 1261, 1295], "ζ = 1/2": [41, 65, 70, 72, 84, 133, 141, 185, 195, 199, 219, 243, 246, 257, 291, 301, 301, 320, 350, 381, 400, 539, 549, 663, 665, 699, 752, 913, 919, 1166, 1202, 1292, 1301], "ζ = 1": [65, 73, 75, 81, 95, 153, 154, 155, 160, 170, 202, 251, 257, 267, 289, 292, 293, 333, 379, 380, 408, 517, 566, 667, 679, 703, 752, 916, 916, 1148, 1182, 1306, 1316]}, "(0, 0, ζ)": {"ζ = 0": [0, 0, 0, 79, 81, 118, 153, 160, 166, 188, 207, 220, 250, 260, 284, 285, 305, 321, 352, 389, 407, 521, 550, 645, 676, 717, 748, 915, 921, 1158, 1194, 1261, 1349], "ζ = 1/4*": [21, 24, 36, 72, 80, 120, 152, 164, 168, 190, 207, 219, 253, 262, 281, 284, 301, 321, 354, 390, 403, 522, 549, 647, 675, 717, 749, 915, 921, 1160, 1191, 1261, 1353], "ζ = 1/2": [35, 36, 52, 62, 78, 122, 152, 167, 168, 192, 207, 218, 257, 265, 277, 282, 298, 322, 355, 391, 399, 523, 548, 649, 674, 717, 751, 915, 922, 1164, 1186, 1261, 1358]}}, "density_of_states": {"bin_width_cm-1": 100, "percent_of_modes": [15, 13, 21, 12, 2, 6, 7, 5, 0, 6, 0, 6, 3, 3]}, "mean_frequency_cm-1": 458, "mean_frequency_by_element_cm-1": {"Fe": 199, "Sn": 117, "B": 880, "O": 475}, "debye_temperature_of_the_mean_frequency_K": 879, "widest_gap_cm-1": 226, "branch_groups": [{"branches": 5, "range_cm-1": [0, 99], "kinetic_energy_percent": {"Sn": 79, "O": 13}}, {"branches": 16, "range_cm-1": [118, 422], "kinetic_energy_percent": {"O": 63, "Fe": 17, "Sn": 13}}, {"branches": 2, "range_cm-1": [517, 566], "kinetic_energy_percent": {"O": 94}}, {"branches": 2, "range_cm-1": [645, 683], "kinetic_energy_percent": {"O": 90}}, {"branches": 1, "range_cm-1": [697, 731], "kinetic_energy_percent": {"B": 74, "O": 26}}, {"branches": 1, "range_cm-1": [748, 759], "kinetic_energy_percent": {"B": 78, "O": 21}}, {"branches": 2, "range_cm-1": [912, 922], "kinetic_energy_percent": {"O": 99}}, {"branches": 2, "range_cm-1": [1148, 1236], "kinetic_energy_percent": {"B": 73, "O": 27}}, {"branches": 2, "range_cm-1": [1259, 1387], "kinetic_energy_percent": {"B": 75, "O": 25}}], "zero_point_energy_meV_per_atom": 85.3, "vibrational_free_energy_meV_per_atom": {"50 K": 85, "100 K": 83, "200 K": 72, "298 K": 55, "600 K": -32, "1000 K": -198}, "vibrational_entropy_J_per_K_mol_atoms": {"50 K": 2.3, "100 K": 6.3, "200 K": 14.0, "298 K": 20.2, "600 K": 33.9, "1000 K": 45.5}, "isochoric_heat_capacity_J_per_K_mol_atoms": {"50 K": 3.8, "100 K": 8.2, "200 K": 13.9, "298 K": 17.1, "600 K": 21.7, "1000 K": 23.6}, "isochoric_specific_heat_at_298_K_J_per_g_K": 0.458, "mean_on_site_force_constant_N_per_m": {"Fe": 156, "Sn": 151, "B": 593, "O": 299}, "rms_displacement_along_one_axis_at_298_K_Å": null, "rms_displacement_along_one_axis_at_0_K_Å": null, "rms_displacement_by_axis_at_298_K_Å": null}, "ground_state": {"method": "r²SCAN+U+rVV10", "program": "dft", "energy_above_hull_meV_per_atom": 152, "magnetic_order": "antiferromagnetic"}, "notes_on_the_results": {"notes": ["No mode is imaginary at the wavevectors that were calculated. Between them the interpolation dips to 3i cm⁻¹ in a few modes, which is probably its own error.", "The zone's boundary is listed only where a wave doubles the cell. The softest mode there has 51% of its kinetic energy on Sn, 27% on O and 16% on Fe, and moves the atoms mostly along b.", "The displacements are unsettled and may be far off, and the sums at 50 to 200 K are less sure than the rest, since they rest on the longest waves, which the interpolation makes too soft.", "The forces are those of its calculated antiferromagnetic order at 0 K.", "The dispersion's lines are in the reciprocal axes of the conventional cell, and run from Γ up to the wave that doubles the primitive cell. A point with * is interpolated, which is least sure for the lowest branches, and can make a real mode imaginary. At ζ = 0 the longitudinal modes have their shift for that direction. The moments make some equivalent directions unlike. Each line is only one of those, and its indices don't say which. Here the interpolation may well make the lowest modes too soft.", "The remaining notes are on the crystal's structure and ground state.", "The crystal's relaxation moved far from the starting structure."]}, "run_times": {"this_property": ["r²SCAN+U+rVV10 single point, 2 runs (22 atoms, 96 k-points, spin-polarised): 52 to 73 s each on 16 vCPUs.", "r²SCAN+U+rVV10 single point, 229 runs (spin-polarised): from 37 s (22 atoms, 96 k-points) to 9.3 min (88 atoms, 24 k-points) on 16 vCPUs, summing to 7.3 h.", "PBEsol+U single point, 4 runs (22 atoms, spin-polarised): from 10 s (24 k-points, light settings) to 30 s (40 k-points) on 4 vCPUs (AMD EPYC), summing to 69 s.", "PBEsol+U search for the lowest filling of the orbitals, 2 runs (22 atoms, 12 k-points, spin-polarised, light settings): 13 to 47 s each on 4 vCPUs (AMD EPYC).", "PBEsol+U relaxation, 2 runs (22 atoms, spin-polarised): 24 s (140 k-points, 2 steps) and 51 s (40 k-points, 13 steps) on 16 vCPUs (AMD EPYC).", "PBEsol+U single point with band energies, 2 runs (22 atoms, 140 k-points, spin-polarised): 26 s (bands at 52 k-points) and 27 s (bands at 155 k-points) on 16 vCPUs (AMD EPYC).", "PBEsol+U DFPT permittivity and Born charges with their ground state (22 atoms, 60 k-points, further k-points of its own for the field's response, spin-polarised): 2.4 min on 16 vCPUs (AMD EPYC).", "phonopy, phonon spectrum and thermal properties from given force constants (11 atoms): 18 s on 4 vCPUs (Intel Xeon).", "phonopy, phonon density of states from given force constants (11 atoms): 6 s on 4 vCPUs (Intel Xeon).", "phonopy, phonon dispersion from given force constants (11 atoms): 3 s on 4 vCPUs (Intel Xeon).", "Together these used 119 vCPU-hours."]}}